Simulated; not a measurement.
{"formula": "NbNiSn", "space_group": "P6_3/mmc", "property": "optical response and colour of a metal", "method": {"name": "r²SCAN", "program": "dft", "known_error": "In our tests on 21 metals, its reflectance near 633 nm missed the measured one by 4 percentage points in the median, but by 19 to 28 in copper, TiN and AuAl₂, and in an earlier test by 38 in VN."}, "notes": ["The spectrum is that of independent particles, without local fields or spin–orbit coupling. The free electrons' damping isn't calculated, but taken as 0.1 eV. The transitions between bands are smeared by 0.1 eV, and their lifetimes, which would smooth peaks and dips, are left out.", "A reflectance is a flat surface's at normal incidence, and the colour is that of its mirror reflection in daylight. They and ε are means over polarisations. The film is free-standing and has that mean ε, and the sunlight is AM1.5G. The sphere is far smaller than the wavelength, and a value for a range is a mean over photon energy.", "The lowest plasmon is taken as the first energy at which ε₁ rises through zero with an ε₂ under 2, or under 5 if that zero is sharp. The strongest peak of energy loss can lie far higher. Over 8 eV ε₁ often grazes zero, so the plasmon can be many eV wide, and another zero could have counted. Its energy hasn't been tested against measurement."], "structure": {"cell": {"a": 4.402, "c": 5.825}, "sites": [["Nb", "2a", 0, 0, 0], ["Ni", "2c", "1/3", "2/3", 0.25], ["Sn", "2d", "1/3", "2/3", 0.75]], "relaxed_in": "r²SCAN", "starting_structure": "a calculated one from the Alexandria database"}, "values": {"unscreened_plasma_energy_of_free_electrons_eV": 2.73, "least_unscreened_plasma_energy_over_polarisations_eV": 2.4, "polarisation_of_plasmon_and_onset": "along c", "lowest_plasmon_eV": 18.76, "interband_onset_eV": null, "reflectance_percent": {"450 nm": 43, "550 nm": 48, "633 nm": 50, "650 nm": 50}, "permittivity_at_633_nm": {"ε1": 5.1, "ε2": 19}, "interband_ε2": {"0.5 eV": 63, "0.75 eV": 53, "1 eV": 38, "1.25 eV": 25, "1.5 eV": 22, "2 eV": 19, "3 eV": 17, "5 eV": 12}, "colour_CIELAB": {"L*": 75, "a*": 0, "b*": 4, "C*": 4}, "sunlight_absorbed_by_an_opaque_piece_percent": 47, "daylight_through_a_10_nm_film_percent": 26, "width_of_hyperbolic_range_eV": 0.0, "absorption_of_a_small_sphere_in_water_um2_per_um3": {"400 to 700 nm": 13, "700 to 1350 nm": 5.5}, "mean_interband_ε2_from_800_to_2500_nm": 39}, "ground_state": {"method": "r²SCAN", "program": "dft", "energy_above_hull_meV_per_atom": 122, "magnetic_order": "none"}, "notes_on_the_results": {"notes": ["The free electrons' plasma energy is 2.73 eV (2.4 across c and 3.3 along c). The plasmon is given for light polarised along c, where the crystal conducts best. That polarisation's ε₁ first rises through zero at 0.32 eV, but with an ε₂ of 80 that is too damped to count as a plasmon. The lowest zero that is sharp, or has little loss, is the plasmon at 18.76 eV.", "Up to 8 eV, the mean ε₂ of the transitions between bands has a local peak of 62 at 0.6 eV. For light polarised along c, the ε₂ of the transitions between bands is already over 1 at 0.3 eV, the lowest energy that is looked at, so no onset is given. A clear window, in which it stays under 1 just above the plasmon, is looked for only where the plasmon lies under 5 eV.", "At 633 nm, depending on the polarisation, it reflects 48% across c and 53% along c, a contrast of 5 points.", "The absorption of a small sphere of it in water has no strong, clear peak between 0.5 and 5 eV, but rises to 43 μm² per μm³ by 5 eV. The sphere's plasmon needs ε₁ near −3.5 and a small ε₂.", "From 4.52 eV to 5.16 eV, ε₁ is negative for one polarisation and positive for another, and that is the widest of several such stretches. But to count as hyperbolic it has to be larger in size than ε₂ in both, and no such range is 0.05 eV wide. Within that stretch it comes nearest at 4.72 eV, where ε is −1.3 + 12i across c and 2.5 + 14i along c.", "The remaining notes are on the crystal's structure and ground state.", "Another structure of this formula, one built by analogy with a form of NbCoSn, in space group F-43m, lies 25 meV per atom below the crystal."]}, "run_times": {"this_property": ["r²SCAN single point with independent-particle optics (6 atoms, 800 k-points, 96 bands, k·p interpolation between the k-points): 2.2 min on 4 vCPUs (Intel Xeon)."]}}